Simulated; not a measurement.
{"series": "dissociative adsorption, as the strain changes (reaction: GeH₄(g) → GeH₃* + H*; crystal: Si₀.₇₅Ge₀.₂₅; face: (001)-2×1; cover of the other sites: none; at the two atoms of one dimer (bare Si and bare Si))", "what_changes": "the strain", "about": "These values are gathered from the members' own records, and the series may have further members that aren't given here. A pair of members is compared in the methods that have both. The methods disagree on it if two put it in opposite orders, each by more than any stated margin, and it's otherwise too close to tell if one is within that margin. Signs are counted likewise. A percentage is null where the mean size is within the margin. Agreement between methods doesn't show that they're right.", "quantities": [{"quantity": "the barrier from the lowest earlier minimum on the surface to the saddle, in eV", "methods_and_checks": ["Plane-wave PAW DFT on slabs in the DFT code, with no zero-point terms. A learned potential proposed the structures, r²SCAN+rVV10 converged them, and any other method is a single point on those. This sort of step missed our check against measurements. Against 3 measured activation energies of hydrides' and HCl's sticking on Si(001) and Ge(001), with zero-point terms added and the lowest of our mechanisms for each, r²SCAN+rVV10 was off by 0.33 eV on average (98% of their mean size), and too low in each. On the same structures the error was 0.26 eV (77%) in HSE06-D3(BJ), 0.21 eV (62%) in rev-vdW-DF2, 0.19 eV (57%) in RPBE. An apparent activation energy of sticking is only a rough measure of the saddle's energy from the gas. RPBE has no dispersion term, so can put a state that dispersion binds, as it does a large adsorbed molecule, far too high. The methods' agreement is therefore also counted without it."], "members": [{"member": "that of growth on Si", "r²SCAN+rVV10": 0.35, "HSE06-D3(BJ)": 0.36, "rev-vdW-DF2": 0.39, "RPBE": 0.39}, {"member": "none", "r²SCAN+rVV10": 0.49, "HSE06-D3(BJ)": 0.54, "rev-vdW-DF2": 0.5, "RPBE": 0.29}], "agreement": {"margin": 0.03, "all methods but RPBE": {"on_each_member's_sign": {"agree": 2, "disagree": 0}, "on_each_pair's_order": {"agree": 1, "disagree": 0}}, "all methods": {"on_each_member's_sign": {"agree": 2, "disagree": 0}, "on_each_pair's_order": {"agree": 0, "disagree": 1}}, "HSE06-D3(BJ) against r²SCAN+rVV10": {"on_each_member's_sign": {"agree": 2, "disagree": 0}, "on_each_pair's_order": {"agree": 1, "disagree": 0}, "mean_difference": 0.03, "mean_absolute_difference_as_percent_of_the_mean_size": 7.1, "mean_absolute_difference_in_changes_between_members_as_percent_of_their_mean_size": 28.6}, "rev-vdW-DF2 against r²SCAN+rVV10": {"on_each_member's_sign": {"agree": 2, "disagree": 0}, "on_each_pair's_order": {"agree": 1, "disagree": 0}, "mean_difference": 0.025, "mean_absolute_difference_as_percent_of_the_mean_size": 6.0, "mean_absolute_difference_in_changes_between_members_as_percent_of_their_mean_size": 21.4}, "RPBE against r²SCAN+rVV10": {"on_each_member's_sign": {"agree": 2, "disagree": 0}, "on_each_pair's_order": {"agree": 0, "disagree": 1}, "mean_difference": -0.08, "mean_absolute_difference_as_percent_of_the_mean_size": 28.6, "mean_absolute_difference_in_changes_between_members_as_percent_of_their_mean_size": 171.4}}}, {"quantity": "the largest rise on the whole way from the reactants to the products, any desorption included, in eV", "methods_and_checks": ["Plane-wave PAW DFT on slabs in the DFT code, with no zero-point terms. A learned potential proposed the structures, r²SCAN+rVV10 converged them, and any other method is a single point on those. This sort of step missed our check against measurements. Against 3 measured activation energies of hydrides' and HCl's sticking on Si(001) and Ge(001), with zero-point terms added and the lowest of our mechanisms for each, r²SCAN+rVV10 was off by 0.33 eV on average (98% of their mean size), and too low in each. On the same structures the error was 0.26 eV (77%) in HSE06-D3(BJ), 0.21 eV (62%) in rev-vdW-DF2, 0.19 eV (57%) in RPBE. An apparent activation energy of sticking is only a rough measure of the saddle's energy from the gas. RPBE has no dispersion term, so can put a state that dispersion binds, as it does a large adsorbed molecule, far too high. The methods' agreement is therefore also counted without it."], "members": [{"member": "that of growth on Si", "r²SCAN+rVV10": 0.35, "HSE06-D3(BJ)": 0.36, "rev-vdW-DF2": 0.39, "RPBE": 0.39}, {"member": "none", "r²SCAN+rVV10": 0.49, "HSE06-D3(BJ)": 0.54, "rev-vdW-DF2": 0.5, "RPBE": 0.36}], "agreement": {"margin": 0.03, "all methods but RPBE": {"on_each_member's_sign": {"agree": 2, "disagree": 0}, "on_each_pair's_order": {"agree": 1, "disagree": 0}}, "all methods": {"on_each_member's_sign": {"agree": 2, "disagree": 0}, "on_each_pair's_order": {"agree": 0, "disagree": 0, "too_close_to_tell": 1}}, "HSE06-D3(BJ) against r²SCAN+rVV10": {"on_each_member's_sign": {"agree": 2, "disagree": 0}, "on_each_pair's_order": {"agree": 1, "disagree": 0}, "mean_difference": 0.03, "mean_absolute_difference_as_percent_of_the_mean_size": 7.1, "mean_absolute_difference_in_changes_between_members_as_percent_of_their_mean_size": 28.6}, "rev-vdW-DF2 against r²SCAN+rVV10": {"on_each_member's_sign": {"agree": 2, "disagree": 0}, "on_each_pair's_order": {"agree": 1, "disagree": 0}, "mean_difference": 0.025, "mean_absolute_difference_as_percent_of_the_mean_size": 6.0, "mean_absolute_difference_in_changes_between_members_as_percent_of_their_mean_size": 21.4}, "RPBE against r²SCAN+rVV10": {"on_each_member's_sign": {"agree": 2, "disagree": 0}, "on_each_pair's_order": {"agree": 0, "disagree": 0, "too_close_to_tell": 1}, "mean_difference": -0.045, "mean_absolute_difference_as_percent_of_the_mean_size": 20.2, "mean_absolute_difference_in_changes_between_members_as_percent_of_their_mean_size": 121.4}}}, {"quantity": "the saddle's energy from the gas, in eV", "methods_and_checks": ["Plane-wave PAW DFT on slabs in the DFT code, with no zero-point terms. A learned potential proposed the structures, r²SCAN+rVV10 converged them, and any other method is a single point on those. This sort of step missed our check against measurements. Against 3 measured activation energies of hydrides' and HCl's sticking on Si(001) and Ge(001), with zero-point terms added and the lowest of our mechanisms for each, r²SCAN+rVV10 was off by 0.33 eV on average (98% of their mean size), and too low in each. On the same structures the error was 0.26 eV (77%) in HSE06-D3(BJ), 0.21 eV (62%) in rev-vdW-DF2, 0.19 eV (57%) in RPBE. An apparent activation energy of sticking is only a rough measure of the saddle's energy from the gas. RPBE has no dispersion term, so can put a state that dispersion binds, as it does a large adsorbed molecule, far too high. The methods' agreement is therefore also counted without it."], "members": [{"member": "that of growth on Si", "r²SCAN+rVV10": -0.06, "HSE06-D3(BJ)": -0.14, "rev-vdW-DF2": 0.03, "RPBE": 0.4}, {"member": "none", "r²SCAN+rVV10": -0.08, "HSE06-D3(BJ)": -0.15, "rev-vdW-DF2": 0.01, "RPBE": 0.36}], "agreement": {"margin": 0.03, "all methods but RPBE": {"on_each_member's_sign": {"agree": 0, "disagree": 0, "too_close_to_tell": 2}, "on_each_pair's_order": {"agree": 0, "disagree": 0, "too_close_to_tell": 1}}, "all methods": {"on_each_member's_sign": {"agree": 0, "disagree": 2}, "on_each_pair's_order": {"agree": 0, "disagree": 0, "too_close_to_tell": 1}}, "HSE06-D3(BJ) against r²SCAN+rVV10": {"on_each_member's_sign": {"agree": 2, "disagree": 0}, "on_each_pair's_order": {"agree": 0, "disagree": 0, "too_close_to_tell": 1}, "mean_difference": -0.075, "mean_absolute_difference_as_percent_of_the_mean_size": 107.1, "mean_absolute_difference_in_changes_between_members_as_percent_of_their_mean_size": null}, "rev-vdW-DF2 against r²SCAN+rVV10": {"on_each_member's_sign": {"agree": 0, "disagree": 0, "too_close_to_tell": 2}, "on_each_pair's_order": {"agree": 0, "disagree": 0, "too_close_to_tell": 1}, "mean_difference": 0.09, "mean_absolute_difference_as_percent_of_the_mean_size": 128.6, "mean_absolute_difference_in_changes_between_members_as_percent_of_their_mean_size": null}, "RPBE against r²SCAN+rVV10": {"on_each_member's_sign": {"agree": 0, "disagree": 2}, "on_each_pair's_order": {"agree": 0, "disagree": 0, "too_close_to_tell": 1}, "mean_difference": 0.45, "mean_absolute_difference_as_percent_of_the_mean_size": 642.9, "mean_absolute_difference_in_changes_between_members_as_percent_of_their_mean_size": null}}}, {"quantity": "the adsorption energy, in eV", "methods_and_checks": ["Plane-wave PAW DFT on slabs in the DFT code, with no zero-point terms. A learned potential proposed the structures, r²SCAN+rVV10 converged them, and any other method is a single point on those. This sort of step missed our check against measurements. Against 3 measured activation energies of hydrides' and HCl's sticking on Si(001) and Ge(001), with zero-point terms added and the lowest of our mechanisms for each, r²SCAN+rVV10 was off by 0.33 eV on average (98% of their mean size), and too low in each. On the same structures the error was 0.26 eV (77%) in HSE06-D3(BJ), 0.21 eV (62%) in rev-vdW-DF2, 0.19 eV (57%) in RPBE. An apparent activation energy of sticking is only a rough measure of the saddle's energy from the gas. RPBE has no dispersion term, so can put a state that dispersion binds, as it does a large adsorbed molecule, far too high. The methods' agreement is therefore also counted without it."], "members": [{"member": "that of growth on Si", "r²SCAN+rVV10": -0.41, "HSE06-D3(BJ)": -0.5, "rev-vdW-DF2": -0.35, "RPBE": 0.01}, {"member": "none", "r²SCAN+rVV10": -0.57, "HSE06-D3(BJ)": -0.69, "rev-vdW-DF2": -0.49, "RPBE": 0.07}], "agreement": {"margin": 0.03, "all methods but RPBE": {"on_each_member's_sign": {"agree": 2, "disagree": 0}, "on_each_pair's_order": {"agree": 1, "disagree": 0}}, "all methods": {"on_each_member's_sign": {"agree": 0, "disagree": 1, "too_close_to_tell": 1}, "on_each_pair's_order": {"agree": 0, "disagree": 1}}, "HSE06-D3(BJ) against r²SCAN+rVV10": {"on_each_member's_sign": {"agree": 2, "disagree": 0}, "on_each_pair's_order": {"agree": 1, "disagree": 0}, "mean_difference": -0.105, "mean_absolute_difference_as_percent_of_the_mean_size": 21.4, "mean_absolute_difference_in_changes_between_members_as_percent_of_their_mean_size": 18.7}, "rev-vdW-DF2 against r²SCAN+rVV10": {"on_each_member's_sign": {"agree": 2, "disagree": 0}, "on_each_pair's_order": {"agree": 1, "disagree": 0}, "mean_difference": 0.07, "mean_absolute_difference_as_percent_of_the_mean_size": 14.3, "mean_absolute_difference_in_changes_between_members_as_percent_of_their_mean_size": 12.5}, "RPBE against r²SCAN+rVV10": {"on_each_member's_sign": {"agree": 0, "disagree": 1, "too_close_to_tell": 1}, "on_each_pair's_order": {"agree": 0, "disagree": 1}, "mean_difference": 0.53, "mean_absolute_difference_as_percent_of_the_mean_size": 108.2, "mean_absolute_difference_in_changes_between_members_as_percent_of_their_mean_size": 137.5}}}, {"quantity": "the reaction energy, in eV", "methods_and_checks": ["Plane-wave PAW DFT on slabs in the DFT code, with no zero-point terms. A learned potential proposed the structures, r²SCAN+rVV10 converged them, and any other method is a single point on those. This sort of step missed our check against measurements. Against 3 measured activation energies of hydrides' and HCl's sticking on Si(001) and Ge(001), with zero-point terms added and the lowest of our mechanisms for each, r²SCAN+rVV10 was off by 0.33 eV on average (98% of their mean size), and too low in each. On the same structures the error was 0.26 eV (77%) in HSE06-D3(BJ), 0.21 eV (62%) in rev-vdW-DF2, 0.19 eV (57%) in RPBE. An apparent activation energy of sticking is only a rough measure of the saddle's energy from the gas. RPBE has no dispersion term, so can put a state that dispersion binds, as it does a large adsorbed molecule, far too high. The methods' agreement is therefore also counted without it."], "members": [{"member": "that of growth on Si", "r²SCAN+rVV10": -2.34, "HSE06-D3(BJ)": -2.4, "rev-vdW-DF2": -2.1, "RPBE": -1.72}, {"member": "none", "r²SCAN+rVV10": -2.36, "HSE06-D3(BJ)": -2.4, "rev-vdW-DF2": -2.11, "RPBE": -1.75}], "agreement": {"margin": 0.03, "all methods but RPBE": {"on_each_member's_sign": {"agree": 2, "disagree": 0}, "on_each_pair's_order": {"agree": 0, "disagree": 0, "too_close_to_tell": 1}}, "all methods": {"on_each_member's_sign": {"agree": 2, "disagree": 0}, "on_each_pair's_order": {"agree": 0, "disagree": 0, "too_close_to_tell": 1}}, "HSE06-D3(BJ) against r²SCAN+rVV10": {"on_each_member's_sign": {"agree": 2, "disagree": 0}, "on_each_pair's_order": {"agree": 0, "disagree": 0, "too_close_to_tell": 1}, "mean_difference": -0.05, "mean_absolute_difference_as_percent_of_the_mean_size": 2.1, "mean_absolute_difference_in_changes_between_members_as_percent_of_their_mean_size": null}, "rev-vdW-DF2 against r²SCAN+rVV10": {"on_each_member's_sign": {"agree": 2, "disagree": 0}, "on_each_pair's_order": {"agree": 0, "disagree": 0, "too_close_to_tell": 1}, "mean_difference": 0.245, "mean_absolute_difference_as_percent_of_the_mean_size": 10.4, "mean_absolute_difference_in_changes_between_members_as_percent_of_their_mean_size": null}, "RPBE against r²SCAN+rVV10": {"on_each_member's_sign": {"agree": 2, "disagree": 0}, "on_each_pair's_order": {"agree": 0, "disagree": 0, "too_close_to_tell": 1}, "mean_difference": 0.615, "mean_absolute_difference_as_percent_of_the_mean_size": 26.2, "mean_absolute_difference_in_changes_between_members_as_percent_of_their_mean_size": null}}}]}